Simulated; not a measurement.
{"formula": "AgCuAl2Te4", "space_group": "I-4", "property": "piezoelectric response", "method": {"name": "r²SCAN+rVV10, from the Berry phases and stresses of strained cells, the Born charges and the vibrations at Γ, at 0 K, with the response to a field in r²SCAN", "program": "dft", "known_error": "In our tests of r²SCAN on three crystals like wurtzite, d₃₃ was 2 to 20% from the measured one, and a soft crystal's coefficients, or those whose electrons' and atoms' parts largely cancel, can be much further off."}, "notes": ["The coefficients are the independent ones of one domain, in Voigt's notation, with x along a and y in the plane of a and b. e is for a held strain, and d for a free crystal.", "The values leave out spin–orbit coupling.", "The remaining notes are on the crystal's structure and ground state.", "r²SCAN+rVV10 puts Cu's and Ag's filled d levels too high, so such a compound's gap is typically 0.6 to 1.1 eV too narrow, and can close.", "With spin–orbit coupling a gap in r²SCAN+rVV10 is usually too narrow, so it needn't be nearer the real one than the gap without."], "caution": "Some of these results are doubtful; see the notes after them.", "structure": {"cell": {"a": 6.161, "c": 12.047}, "sites": [["Ag", "2a", 0, 0, 0], ["Cu", "2c", 0, 0.5, 0.25], ["Al", "2b", 0, 0, 0.5], ["Al", "2d", 0, 0.5, 0.75], ["Te", "8g", 0.2372, 0.2445, 0.3693]], "relaxed_in": "r²SCAN+rVV10", "starting_structure": "a calculated one from the Open Quantum Materials Database"}, "values": {"largest_longitudinal_e_C_per_m2": 0.03, "largest_longitudinal_d_pC_per_N": 0.5, "largest_shear_d_pC_per_N": 1.5, "size_of_hydrostatic_d_pC_per_N": 0.0, "largest_longitudinal_g_mV_m_per_N": 5.9, "largest_thickness_coupling_k2_percent": 0.0, "largest_shear_thickness_coupling_k2_percent": 0.1, "largest_clamped_film_e31f_C_per_m2": 0.05, "largest_harvesting_figure_GPa": 0.0, "e_C_per_m2": {"e14": -0.04, "e15": 0.01, "e31": 0.0, "e36": 0.01}, "d_pC_per_N": {"d14": -1.5, "d15": 0.4, "d31": 0.2, "d36": 0.5}, "elastic_constants_GPa": {"C11": 73.1, "C12": 44.0, "C13": 46.1, "C33": 72.2, "C44": 28.7, "C66": 29.1, "C16": 0.1}}, "ground_state": {"method": "r²SCAN+rVV10", "program": "dft", "energy_above_hull_meV_per_atom": 7, "magnetic_order": "none"}, "notes_on_the_results": {"notes": ["The longitudinal e is largest in size along (x, y, z) = (0.45, 0.68, 0.58), at −0.03 C/m². Of that, +0.56 comes from the electrons with the atoms held, and −0.59 from the atoms' shifts.", "A plate's most nearly longitudinal thickness vibration has a coupling k² of under 0.1%, however the plate is cut. A shear thickness vibration's k² is up to 0.1%, with the normal along (x, y, z) = (0.61, 0.80, 0.00).", "In a film that its substrate holds in the plane, the transverse coefficient e₃₁,f, which is the charge on its faces for a stretch in the plane, is up to 0.05 C/m² in size, with the film's normal along (x, y, z) = (0.31, 0.67, 0.67). The harvesting figure e₃₁,f²/ε is under 0.1 GPa.", "In size, the largest longitudinal d is 0.5 pC/N, along (x, y, z) = (0.44, 0.69, 0.58). The largest voltage coefficient g of a plate with electrodes on its faces, which is d over the free crystal's permittivity, both along its normal, is 5.9 mV m/N, along (x, y, z) = (0.44, 0.69, 0.57). The largest shear coefficient of any cut is 1.5 pC/N in size, with the field along (x, y, z) = (0.61, 0.80, 0.00), and the shear in a plane that contains the field. The crystal isn't polar, so an equal pressure on all sides gives no polarisation.", "No total e here reaches 0.1 C/m², and two programs' values can differ by 0.02 C/m², so e and the figures that follow from it are rough."]}, "run_times": {"this_property": ["r²SCAN+rVV10 finite-difference Γ-point phonons with their ground state (8 atoms, 75 k-points): 6.4 min on 16 vCPUs (Intel Xeon).", "r²SCAN DFPT permittivity and Born charges with their ground state (8 atoms, 75 k-points, 672-point k-mesh for the field's response in a reduced basis): 3.7 min on 16 vCPUs (AMD EPYC).", "r²SCAN+rVV10 single point with Berry-phase polarisation, 2 runs (8 atoms, 6×6×6 k-mesh): 82 to 98 s each on 4 vCPUs (AMD EPYC).", "r²SCAN+rVV10 single point with Berry-phase polarisation, 3 runs (8 atoms, 6×6×6 k-mesh): 64 s to 2.2 min each on 16 vCPUs (Intel Xeon), summing to 4.5 min.", "Together these used 4.1 vCPU-hours."]}}